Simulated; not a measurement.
{"property": "adsorption energy", "adsorbate": "MeOH", "adsorbate_name": "methanol", "adsorbate_formula": "CH4O", "surface": "bare θ-TaN(0001), ending in Ta", "series": ["Adsorption of water and the alcohols, ROH, on bare θ-TaN(0001), ending in Ta, changing the group R", "Adsorption of MeOH on the bare close-packed faces of TiN, TaN and WC, changing the compound"], "definition": "The energy of the slab with one adsorbate, less those of the relaxed clean slab and the free adsorbate, so that a negative one means binding. It has no zero-point, thermal or spin–orbit term.", "method": "Plane-wave PAW DFT, with a dipole correction and Gaussian smearing of 0.2 eV, extrapolated to none. r²SCAN+rVV10 relaxed the slabs at a cutoff of 570 eV with a shifted 2×2 mesh, and their energies are single points with a shifted 3×3 mesh. rev-vdW-DF2, vdW-DF2 and RPBE each relaxed the lowest structure and its references again, with no search of its own (so a looser form may be lower in it) and with the slab scaled to its own lattice, at 510 eV (570 for vdW-DF2). The free adsorbate is in a box, at Γ with 0.01 eV of smearing. The DFT code's cutoffs are the middle of a smooth edge, and its single points have its search for lower electronic states. The slab's runs have no spin.", "slab": "The slab was cut from the bulk crystal, with 7 atomic layers, and Ta outermost on both sides. The lowest 3 are held at the bulk's places. Its cell has 48 Ta and 36 N, and one adsorbate on one side, which is 1.12 per nm².", "search": "The learned potential PET-MAD with D3 and another learned potential proposed poses from 208 starts and 48 further moves. DFT took a few steps in 11 trials, and went on to relax 5. The search was for the whole molecule, and didn't look for its reactions, whose products may lie much lower. Starts were put in contact, so a barrier may lie between the gas and a structure here.", "known_errors": "Against 5 measured energies of small molecules on RuO₂, IrO₂ and TiN, r²SCAN+rVV10 failed our check. It missed them by 0.47 eV on average (41% of their mean), mostly binding too strongly. The other methods' errors in the energies were 31% in rev-vdW-DF2, 17% in vdW-DF2 and 36% in RPBE. Against the RPA on its own structures, on Cu, Ru, Mo and TiN, r²SCAN+rVV10 bound molecules more strongly by 0.42 eV on average (44%, in 38 cases), and atoms and radicals by 0.45 eV (12%, in 17). rev-vdW-DF2 did so by 21% and 13%. In 70 random cases, two searches that were at least as thorough as this one differed by over 0.05 eV in five (by up to 1.2 eV, or about 50%), and in a sixth only one of them found a minimum with the molecule whole. So a lower structure is missed in a few per cent or more. In 25 cases, 1.3 to 2 times the area moved the energy by 0.02 eV on average (1%), and 0.19 at most. On ten metallic faces two more held layers moved CO's and O's energies by 0.06 eV on average (2%), and by 0.13 at most.", "notes": ["θ-TaN has the structure of WC, and isn't the usual hexagonal phase, ε. Barrier films are mostly cubic or amorphous.", "The energies here count from a higher, metastable form."], "adsorption_energy_eV": {"r²SCAN+rVV10": -1.12, "rev-vdW-DF2": -0.98, "vdW-DF2": -0.8, "RPBE": -0.44}, "agreement": "The 4 functionals agree on the sign. They span 0.68 eV, or 61% of r²SCAN+rVV10's value.", "lower_product_from_another_start": {"about": "So in r²SCAN+rVV10 the whole adsorbate is at best metastable. The barrier to this wasn't calculated and may be high, and other products may lie lower.", "binding": "It is split into CH3O (bonded to the surface's Ta) and H (bonded to the surface's Ta). Within the adsorbate 1 O–H bond opened.", "energy_from_the_same_zero_eV": {"r²SCAN+rVV10": -3.88, "rev-vdW-DF2": -3.47, "vdW-DF2": -3.22, "RPBE": -2.63}}, "log10_of_the_desorption_rate_per_s": {"about": "Only an estimate, which takes the binding energy for the barrier. Its prefactor of 1e15 per second is assumed, and could be off by two or three powers of ten. Each 0.1 eV of error in the energy is about another, and r²SCAN+rVV10 mostly binds too strongly, so the true rate is probably higher, and may lie outside the range. A reaction may come first.", "150 °C": {"r²SCAN+rVV10": 2, "range_over_the_functionals": [2, 10]}, "300 °C": {"r²SCAN+rVV10": 5, "range_over_the_functionals": [5, 11]}}, "in_r²SCAN+rVV10": {"geometry": {"about": "A bond here is a distance within 0.4 Å of the sum of two covalent radii, or 0.3 Å with H.", "binding": "Its O is bonded to 1 Ta of the surface.", "bonds_to_the_surface": {"adsorbate O (which had bonds to 1 C and 1 H) to surface Ta (which had 3 N among its neighbours)": {"ang": [2.2], "bond_index_ICOBI": [0.39]}}, "height_of_its_lowest_O_over_the_outermost_Ta_ang": 2.29, "its_most_changed_bonds_free_and_adsorbed_ang": {"C–O": [[1.42, 1.448]], "O–H": [[0.96, 0.97]], "C–H": [[1.095, 1.088], [1.095, 1.091], [1.088, 1.089]]}, "angles_free_and_adsorbed_deg": {"at its bonded O": [[108.1], [111.4]]}, "largest_move_in_the_slab_but_for_H_ang": {"Ta": 0.1}, "shortest_distance_to_its_periodic_images_ang": 7.62}, "parts_of_the_energy_eV": {"straining_the_slab": 0.1, "straining_the_adsorbate": 0.04, "joining_the_two_in_those_shapes": -1.26}, "rVV10's_term_within_the_whole_eV": -0.23, "bader_charges_e": {"net_on_the_adsorbate's_atoms": -0.03, "at_its_closest_bonds_before_and_after": {"adsorbate O (which had bonds to 1 C and 1 H)": [-1.11, -1.21], "surface Ta (which had 3 N among its neighbours)": [0.79, 0.97]}}, "dipole_of_the_free_adsorbate_debye": 1.6, "work_function_clean_and_covered_eV": [5.23, 4.13], "d_band_centre_of_the_clean_site_from_the_fermi_level_eV": {"Ta": 1.42}, "vibrations": {"about": "Harmonic and unscaled. The slab is fixed. Modes against the surface are rough, and those under 100 cm⁻¹ aren't listed.", "free_per_cm": [3829, 3113, 3035, 2982, 1507, 1494, 1472, 1373, 1172, 1082, 1041, 301], "adsorbed_per_cm": [3640, 3138, 3117, 3022, 1481, 1468, 1446, 1299, 1159, 1051, 964, 395, 294, 207, 148, 104], "change_of_zero_point_energy_on_adsorption_eV": 0.04}, "other_relaxed_structures": [{"binding": "Its O is bonded to 2 Ta of the surface.", "closest_bonds": ["adsorbate O (which had bonds to 1 C and 1 H) to surface Ta (which had 3 N among its neighbours), 2.37 Å", "adsorbate O (which had bonds to 1 C and 1 H) to surface Ta (which had 3 N among its neighbours), 2.38 Å"], "energy_from_the_same_zero_eV": -1.1}], "structure": {"about": "In Å, from the slab's nearest atom, with z along the outward normal.", "cell_ang": [[10.15, 0.0, 0.0], [-5.075, 8.79, 0.0], [0.0, 0.0, 26.0]], "adsorbate": ["C -0.47 -0.76 3.20", "O 0.18 0.06 2.19", "H -1.54 -0.58 3.18", "H -0.25 -1.79 2.94", "H -0.04 -0.51 4.17", "H 0.16 1.00 2.43"], "nearest_atoms_of_the_slab": ["Ta 0.00 0.00 0.00", "Ta 0.01 2.96 -0.11", "Ta 0.00 -2.95 -0.11", "Ta 2.55 1.50 -0.11", "Ta -2.55 -1.46 -0.11", "Ta 2.55 -1.48 -0.10", "Ta -2.55 1.47 -0.11", "N 0.84 1.47 -1.55", "N 0.84 -1.45 -1.55", "N -1.68 0.01 -1.55"]}}, "as_the_other_functionals_relaxed_it": {"rev-vdW-DF2": {"lattice_longer_by_percent": 0.3, "bond_from_its_O_to_Ta_ang": 2.21}, "vdW-DF2": {"lattice_longer_by_percent": 2.7, "bond_from_its_O_to_Ta_ang": 2.29}, "RPBE": {"lattice_longer_by_percent": 1.2, "bond_from_its_O_to_Ta_ang": 2.29}}, "orbital_levels_from_the_vacuum_eV": {"about": "An empty level within 1.2 eV of the vacuum is left out.", "r²SCAN+rVV10": {"free_adsorbate": {"highest_filled": -6.6}}}, "runs_below": "They are those on the slab with its adsorbate, and any that ran out of memory. The references' had like inputs, and are left out with their warnings. The first steps were stopped after six on purpose, which the DFT code can call a failure.", "run_times": ["relaxations with a learned potential, and not DFT (90 atoms): 19 s on one shared H100.", "search for poses with the learned potential PET-MAD-S 1.6.0 and D3 (90 atoms): 1,326 s on 16 vCPUs (AMD EPYC).", "r²SCAN+rVV10 first steps from several poses in the DFT code, 4 runs (90 atoms): 283 to 1,019 s each on 8 vCPUs (AMD EPYC).", "r²SCAN+rVV10 relaxation, 4 runs (90 atoms): 133 to 368 s each on 8 vCPUs (AMD EPYC).", "r²SCAN+rVV10 forces at displaced structures, for vibrations, in the DFT code (90 atoms): 3,557 s on 8 vCPUs (AMD EPYC).", "run in the DFT code that needed more memory, 2 runs: 405 to 814 s each on 8 vCPUs (AMD EPYC).", "r²SCAN+rVV10 single point (90 atoms): 593 s on 16 vCPUs (AMD EPYC).", "r²SCAN+rVV10 single point, 3 runs (90 atoms): 588 to 826 s each on 8 vCPUs (AMD EPYC).", "rev-vdW-DF2 relaxation, 2 runs (90 atoms): 363 to 467 s each on 8 vCPUs (AMD EPYC).", "rev-vdW-DF2 single point, 2 runs (90 atoms): 189 to 202 s each on 8 vCPUs (AMD EPYC).", "vdW-DF2 relaxation, 2 runs (90 atoms): 302 to 324 s each on 8 vCPUs (AMD EPYC).", "vdW-DF2 single point, 2 runs (90 atoms): 237 to 241 s each on 8 vCPUs (AMD EPYC).", "RPBE relaxation, 2 runs (90 atoms): 265 to 495 s each on 8 vCPUs (AMD EPYC).", "RPBE single point, 2 runs (90 atoms): 144 to 172 s each on 8 vCPUs (AMD EPYC)."]}